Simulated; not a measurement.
{"formula": "K2ScPaSe4", "space_group": "P2/m", "property": "Bader charges", "method": {"name": "r²SCAN+rVV10, with Bader's analysis of the density", "program": "our DFT code", "known_error": "In our tests on over 100 crystals, our DFT code's and VASP's mean charges of an element differed by 0.01 e in the median, and by about 0.3 e at most, in perchlorates, where our DFT code's match a calculation with all the electrons."}, "notes": ["A Bader charge is not an oxidation state: in a salt it's usually smaller, and in an alloy it also counts how the atoms share the space.", "Our own script averages the atoms' charges, and gives any maximum of the density on a bond between two like atoms of a non-metal or metalloid to those atoms.", "Electrons between the atoms, as in an electride, count as an atom's unless the density has a maximum there.", "The values leave out spin–orbit coupling.", "The remaining notes are on the crystal's structure and ground state.", "Few compounds of Pa have been made, so a missing competing phase is likelier than usual.", "A partly filled 5f shell has several states in r²SCAN, and a calculation can end in one that is up to 0.1 eV per atom above the lowest, with another gap and another ranking of the magnetic orders.", "r²SCAN puts the filled 5f levels of protactinium too high and the empty ones too low, which can close a gap.", "r²SCAN+rVV10 can give a metal moments that are too large, or that the real one lacks, and can choose the wrong order."], "caution": "The crystal's structure or ground state is in some doubt; see the notes after the results.", "structure": {"cell": {"a": 7.093, "b": 4.043, "c": 7.982, "beta": 106.68}, "sites": [["K", "1a", 0, 0, 0], ["K", "1e", 0.5, 0.5, 0], ["Sc", "1f", 0, 0.5, 0.5], ["Pa", "1g", 0.5, 0, 0.5], ["Se", "2m", 0.2234, 0, 0.702], ["Se", "2n", 0.2493, 0.5, 0.2874]], "relaxed_in": "r²SCAN+rVV10", "starting_structure": "a calculated one from the Alexandria database"}, "values": {"mean_charges_e": {"K": 0.78, "Sc": 1.74, "Pa": 1.94, "Se": -1.31}, "mean_basin_volumes_Å3": {"K": 20.9, "Sc": 11.6, "Pa": 22.1, "Se": 35.9}}, "ground_state": {"method": "r²SCAN+rVV10", "program": "our DFT code", "energy_above_hull_meV_per_atom": 33, "magnetic_order": "antiferromagnetic"}, "notes_on_the_results": {"notes": ["The remaining notes are on the crystal's structure and ground state.", "The ground state's moments on protactinium are the spins alone, without the orbital moments that spin–orbit coupling brings. The real moments on protactinium, and their order, may be quite different, or they may vanish."]}, "run_times": {"this_property": ["Our DFT code, r²SCAN+rVV10 single point with Bader charges (16 atoms, 224 k-points, spin-polarised): 2.1 min on 16 vCPUs (Intel Xeon)."]}}